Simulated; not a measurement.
{"formula": "Be", "space_group": "P6_3/mmc", "property": "a first look at the phonon spectrum and its stability", "method": {"name": "harmonic phonons in a learned potential, starting from the crystal as relaxed in r²SCAN", "program": "the learned potential PET-OMat", "settings": {"potential": "PET-OMat"}, "run_in": "PET-OMat", "by_quantity": ["standard entropy: PET-OMat, harmonic, on a structure that the potential relaxed and DFT didn't, at 298 K", "heat capacity: PET-OMat, harmonic, at constant volume, on a structure that the potential relaxed and DFT didn't, at 298 K", "highest phonon at Γ without LO–TO splitting: PET-OMat, harmonic, on a structure that the potential relaxed and DFT didn't"], "in_general": "The potential, and not DFT, relaxes the crystal. Force constants come from moving each atom in a supercell. A potential has no electric fields or spins, so the LO–TO splitting is missing. In PET-MAD, 14 of 217 non-magnetic crystals known at room temperature have imaginary modes, and nine in ten of the stable ones' entropies lie within 8% of measured ones (CRC Handbook; Robie and Hemingway, 1995). The potential gives the forces, and no DFT is run. Our own scripts relax the crystal, and find the force constants and frequencies at the calculated wavevectors. phonopy interpolates, and the scripts sum over its modes."}, "notes": ["Dispersion: every mode's frequency in cm⁻¹ along three lines from Γ, in the reciprocal axes of the conventional cell, up to the wave that doubles the primitive cell. A point with * is interpolated. On a superlattice under 10 Å across, a low mode with * can be off by half or more, as one was in HfVGe."], "structure": {"cell": {"a": 2.261, "c": 3.571}, "sites": [["Be", "2c", "1/3", "2/3", 0.25]], "relaxed_in": "r²SCAN", "starting_structure": "a measured one from the Crystallography Open Database"}, "values": {"has_no_imaginary_phonon_by_a_learned_potential": true, "lowest_optical_phonon_at_Γ_(negative_if_imaginary)_by_a_learned_potential_in_cm⁻¹": 440, "highest_phonon_at_Γ_without_the_LO_shift_by_a_learned_potential_in_cm⁻¹": 726, "lowest_phonon_among_the_waves_that_double_the_cell_(negative_if_imaginary)_by_a_learned_potential_in_cm⁻¹": 341, "most_imaginary_phonon_(negative_or_0_if_there_is_none)_by_a_learned_potential_in_cm⁻¹": 0, "top_of_the_phonon_spectrum_by_a_learned_potential_in_cm⁻¹": 726, "mean_phonon_frequency_by_a_learned_potential_in_cm⁻¹": 503, "ratio_of_the_lowest_phonon_gap's_upper_edge_to_its_lower_(1_if_there_is_no_gap)_by_a_learned_potential": 1, "zero-point_energy_by_a_learned_potential_in_meV_per_atom": 93.5, "vibrational_entropy_at_298_K_by_a_learned_potential_in_J/(K·mol_of_atoms)": 9.3, "harmonic_heat_capacity_at_298_K_by_a_learned_potential_in_J/(K·mol_of_atoms)": 15.6}, "notes_on_the_results": {"notes": ["Harmonic phonons in the learned potential PET-OMat, which learned PBE, from moving each atom in a supercell at least 9 Å across. The potential itself relaxed the crystal, to 7.84 Å³ per atom, and every value here is for that structure, which DFT didn't relax.", "Stability: no mode is imaginary at the wavevectors that were calculated, and the interpolation finds none between them, though it can miss a weak instability to a uniform strain.", "At Γ the optical modes are at 440 (×2) and 726 cm⁻¹. No mode elsewhere is higher.", "On the zone's boundary, where a wave doubles the cell, the lowest mode at each point is 341 cm⁻¹ at A, 413 cm⁻¹ at M and 486 cm⁻¹ at L. The softest moves the atoms mostly perpendicular to c.", "The spectrum has no gap wider than 6 cm⁻¹.", "The mean frequency is 503 cm⁻¹. At 298 K the root-mean-square displacement along one axis, averaged over all directions, is 0.076 Å. On a superlattice under 10 Å across they may be off by 5% or more, since it has few of the long waves on which they rest.", "The zero-point energy is 93.5 meV per atom, and the vibrational free energy, with it, is 84 meV per atom at 298 K, 33 at 600 K and −87 at 1000 K. At 298 K the entropy is 9.3 and the heat capacity at constant volume 15.6 J/(K·mol of atoms), which is 63% of 3R. These leave out anharmonicity, thermal expansion and any part of the electrons or spins.", "Along (ζ, 0, 0), ζ = 0: 0 (×3), 440 (×2), 726; ζ = 1/8*: 136, 167, 213, 457, 460, 715; ζ = 1/4: 265, 297, 406, 504, 525, 684; ζ = 3/8*: 370, 386, 549, 553, 604, 638; ζ = 1/2: 413, 425, 572, 603, 608, 639.", "Along (ζ, ζ, 0), ζ = 0: as above; ζ = 1/6*: 289, 328, 415, 547, 553, 669; ζ = 1/4: 412, 422, 480, 597, 599, 643; ζ = 1/3*: 509 (×2), 515 (×2), 538, 658; ζ = 1/2: 413, 425, 572, 603, 608, 639.", "Along (0, 0, ζ), ζ = 0: as above; ζ = 1/8*: 101 (×2), 156, 434 (×2), 716; ζ = 1/4: 196 (×2), 300, 416 (×2), 682; ζ = 3/8*: 277 (×2), 386 (×2), 427, 621; ζ = 1/2: 341 (×4), 535 (×2)."]}, "run_times": {"this_calculation": ["The learned potential PET-OMat, relaxation, and finite-displacement phonons in a supercell (128 atoms, 12 displacements): 15 s on 4 vCPUs (Intel Xeon).", "phonopy, phonon spectrum and thermal properties from given force constants (2 atoms): 1 s on 4 vCPUs (Intel Xeon).", "phonopy, phonon dispersion from given force constants (2 atoms): 1 s on 4 vCPUs (Intel Xeon).", "Together these used 68 vCPU-seconds."]}}